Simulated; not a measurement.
{"formula": "Tl2Cu2NpS4", "space_group": "C2/m", "property": "refractive index and optical absorption", "method": {"name": "r²SCAN by independent particles, moved to HSE06's gap, without excitons, local fields, phonons or spin–orbit coupling", "program": "dft", "known_error": "We have no test on magnets, and in our tests on 54 other crystals with direct gaps over 1.2 eV, it missed the refractive index measured below the gap by 3% on average."}, "notes": ["Spin–orbit coupling, which is left out, splits a partly filled f shell, and may change the gap and this spectrum markedly.", "The onsets share the error of HSE06's gap. We have no test on such magnets, and in our tests on four magnetic dioxides of actinides HSE06 missed the measured gap by 0.3 eV on average.", "Coordinates of k are in the reciprocal axes of the conventional cell.", "The remaining notes are on the crystal's structure and ground state.", "A partly filled 5f shell has several states in r²SCAN, and a calculation can end in one that is up to 0.1 eV per atom above the lowest, with another gap and another ranking of the magnetic orders.", "The ground state's moments on neptunium are the spins alone, without the orbital moments that spin–orbit coupling brings. The real moments on neptunium, and their order, may be quite different, or they may vanish.", "r²SCAN puts the filled 5f levels of neptunium too high and the empty ones too low, so the real gap may be much wider than r²SCAN's.", "r²SCAN can choose the wrong magnetic order, or give one to a crystal that really has none."], "caution": "Some of these results are doubtful; see the notes after them.", "values": {"refractive_index_at_long_wavelengths": 2.85, "electronic_permittivity": 8.11, "refractive_index_at_589_nm": 3.6, "refractive_index_at_589_nm_by_polarisation": {"along b": 3.28, "at 4° from c": 3.36, "nearly perpendicular to the bc plane": 4.11}, "birefringence_at_long_wavelengths": 0.244, "birefringence_at_589_nm": 0.829, "abbe_number": null, "onset_of_direct_absorption_at_1_per_μm_eV": 1.86, "onset_above_band_gap_eV": 0.45, "onset_of_direct_absorption_at_10_per_μm_eV": 2.11, "direct_absorption_at_589_nm_per_μm": 9.5, "efficiency_of_an_ideal_solar_cell_0.5_μm_thick_by_direct_absorption_percent": 18.5}, "structure": {"cell": {"a": 14.276, "b": 3.944, "c": 7.688, "beta": 109.43}, "sites": [["Tl", "4i", 0.1401, 0, 0.5725], ["Cu", "4i", 0.3176, 0, 0.0128], ["Np", "2a", 0, 0, 0], ["S", "4i", 0.1988, 0, 0.1675], ["S", "4i", 0.476, 0, 0.2264]], "relaxed_in": "r²SCAN", "starting_structure": "a calculated one from the Alexandria database"}, "ground_state": {"method": "r²SCAN", "program": "dft", "energy_above_hull_meV_per_atom": 0, "magnetic_order": "ferromagnetic", "kind_of_order_is_decided_in_this_method": false}, "notes_on_the_results": {"notes": ["Every transition is moved up by 0.96 eV, which makes the least direct gap 1.77 eV, as in HSE06. The band gap in HSE06 is 1.40 eV, and without phonons nothing is absorbed between the two.", "The transition across r²SCAN's least direct gap, at the zone-boundary point k = (1, 0, −0.5), is weak: its Kane energy 2|p|²/m is 0.10 eV, as a mean over polarisations. The first transition at that point whose mean Kane energy is 1 eV or more lies 2.68 eV higher.", "Some polarisation reaches 1 per μm at 1.77 eV, and at 2.06 eV all of them do, a spread of 0.29 eV. The first polarisation lies along b and the last at 22° from c, 90° apart.", "Up to 9 eV, the mean ε₂, smoothed by 0.1 eV, has a peak of 8.5 at 6.1 eV.", "Light of 589 nm lies above the direct gap, so the index there is the real part of a complex one, which we haven't tested and which can change fast with the wavelength. The mean index doesn't rise from 656 nm to 486, where it is 3.29 and 3.18, so it has no Abbe number.", "Sunlight (AM1.5G) offers 32.7 mA/cm² above the band gap of 1.40 eV, of which a film 500 nm thick on a mirror, with no reflection at its front, absorbs 18.4 by direct transitions. With only the radiative loss of a perfect absorber with that gap, a film's efficiency would be 18.5%. With so indirect a gap a real film also absorbs with a phonon's help, as silicon does, and could be far more efficient. That is as uncertain as the absorption near the edge.", "The shift exceeds the gap that it corrects, so the strength of the absorption near the edge is uncertain. Where that absorption is strong, the index is uncertain too, even at long wavelengths. In a magnet one shift for all transitions is crude, and those within an ion's own shell, which colour many such crystals, are missing. With Tl and Np, spin–orbit coupling could lower the edge by anything from almost nothing to about 1.2 eV, and no value from this spectrum is corrected for that. If p, d or f levels of Tl and Np form a band edge, spin–orbit coupling mixes them, which can brighten a weak or forbidden transition, though not one that parity forbids, and can shrink the spread between polarisations. r²SCAN misplaces the f levels of Np, so the transitions from or to them are unreliable.", "The remaining notes are on the crystal's structure and ground state.", "The magnetic order is undecided, since the lowest states are too close to rank with confidence.", "The gap depends on the order: in r²SCAN and on the same k-points, another state, with opposed spins and no net moment, has a gap that is 0.05 eV wider."]}, "run_times": {"this_property": ["HSE06 single point with band energies, 2 runs (9 atoms, 36 k-points, bands at 8 k-points, spin-polarised): 3.0 to 6.1 min each on 16 vCPUs.", "PBEsol+U single point, 2 runs (9 atoms, 16 k-points, spin-polarised): 5 to 13 s each on 4 vCPUs (AMD EPYC).", "PBEsol+U search for the lowest filling of the orbitals (9 atoms, 16 k-points, spin-polarised, light settings): 90 s on 4 vCPUs (Intel Xeon).", "r²SCAN single point with independent-particle optics, 2 runs (9 atoms, 240 k-points, spin-polarised): 40 s (1 k-point for the optics, 26 empty bands) and 5.3 min (51 empty bands, k·p interpolation between the k-points) on 16 vCPUs.", "Together these used 4.1 vCPU-hours."]}}